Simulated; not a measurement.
{"formula": "AgSn2Sb2", "space_group": "C2/m", "property": "plasma frequency and Fermi velocity", "method": {"name": "r²SCAN+rVV10", "program": "The DFT code and BoltzTraP2 26.3.1", "known_error": "In our tests on 28 metals, its plasma frequencies missed the measured ones by 13% in the median and were mostly too high, most of all in the magnets Fe and FeSn, at 1.7 and 2.6 times the measured."}, "notes": ["BoltzTraP2 interpolated the bands from 1130 irreducible k-points. The sums over the Fermi surface are at 300 K, without spin–orbit coupling. The plasma frequency is Drude's, unscreened. All electrons are taken to have one mean free path λ, which isn't calculated. Correlations that make electrons heavier are left out."], "structure": {"cell": {"a": 7.543, "b": 4.356, "c": 8.825, "beta": 107.04}, "sites": [["Ag", "2a", 0, 0, 0], ["Sn", "4i", 0.1263, 0, 0.3707], ["Sb", "4i", 0.3969, 0, 0.1894]], "relaxed_in": "r²SCAN+rVV10", "starting_structure": "a calculated one from the Alexandria database"}, "values": {"plasma_frequency_eV": 4.79, "rms_fermi_velocity_1e5_m_per_s": 8.64, "resistivity_times_mean_free_path_1e-16_ohm_m2": 19.6, "lowest_plasma_frequency_eV": 4.34, "highest_plasma_frequency_eV": 5.06, "resistivity_times_mean_free_path_along_best_axis_1e-16_ohm_m2": 18.3, "resistivity_times_mean_free_path_along_worst_axis_1e-16_ohm_m2": 21.9}, "ground_state": {"method": "r²SCAN+rVV10", "program": "dft", "energy_above_hull_meV_per_atom": 85, "magnetic_order": "none"}, "notes_on_the_results": {"notes": ["The plasma frequency is 5.06 eV along b, 4.95 normal to the bc plane and 4.34 along c, with a root mean square of 4.79. On their own k-mesh, these sums have 0.33 states per eV and atom at the Fermi level.", "The resistivity times λ is 18.3 × 10⁻¹⁶ Ω m² along b, 18.9 at 7° from the normal to the bc plane and 21.9 at 7° from c, with a harmonic mean of 19.6.", "The remaining notes are on the crystal's structure and ground state.", "The crystal's structure is within 0.1 Å of space group R-3m."]}, "run_times": {"this_property": ["r²SCAN+rVV10 single point with band energies, 5 runs (5 atoms, 324 k-points): from 6 s (bands at 424 k-points) to 15 s (bands at 1,130 k-points) on 16 vCPUs (AMD EPYC), summing to 52 s.", "BoltzTraP2, band interpolation and Boltzmann transport, 3 runs (5 atoms): from 11 s (4 bands, 148 irreducible k-points) to 22 s (5 bands, 1,130 irreducible k-points) on 4 vCPUs (AMD EPYC), summing to 44 s.", "Together these used 17 vCPU-minutes."]}}